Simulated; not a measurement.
{"formula": "YGa", "space_group": "Cmcm", "property": "the formation energy and the cohesive energy", "method": {"name": "the RPA on formation and cohesion, starting from the crystal as relaxed in r²SCAN", "program": "VASP 6.6.1", "as_run": ["VASP calculated the energy by the RPA, with exact exchange, on r²SCAN's orbitals, for the structure that r²SCAN relaxed, and moved no atom."], "by_quantity": ["formation energy, cohesive energy: RPA"], "in_general": "Exact exchange plus correlation in the random-phase approximation (RPA), on r²SCAN's orbitals, for the relaxed crystal, its elements and most free atoms, without vibrations. It takes metals and magnets. In our tests it missed 41 measured formation enthalpies by 0.05 eV per atom on average, and r²SCAN by 0.07. Twelve light insulators' cohesive energies were 0.1 to 0.4 eV per atom below the measurements in Goldzak et al. (2022). VASP gives the exchange and correlation energies. In a second check, our DFT code repeats them for the crystal and most elements, but no free atom. Our own scripts combine and extrapolate runs with several cutoffs, k-meshes, boxes and frozen cores.", "caveats": ["The error is judged from the changes with the k-mesh and from tests against a second program. The cohesive energy's error also has an allowance for the free atoms, which is largest, and partly a guess, for an open d shell. Both errors leave out the RPA's own error.", "The RPA's orbitals, r²SCAN's and not PBEsol's, were chosen here partly because they matched measured energies and volumes slightly better, in tests that may have included this crystal."]}, "notes": ["VASP calculated the energy by the RPA, with exact exchange, on r²SCAN's orbitals, for the structure that r²SCAN relaxed, and moved no atom.", "The error is judged from the changes with the k-mesh and from tests against a second program. The cohesive energy's error also has an allowance for the free atoms, which is largest, and partly a guess, for an open d shell. Both errors leave out the RPA's own error. Between two forms of one formula the elements cancel, which usually leaves an error of 0.01 to 0.025 eV per atom. The calculations went as far as 96 k-points for YGa."], "values": {"formation_energy_by_the_RPA_in_eV_per_atom": -0.75, "cohesive_energy_by_the_RPA_in_eV_per_atom": 4.25}, "structure": {"cell": {"a": 4.32, "b": 10.872, "c": 4.07}, "sites": [["Y", "4c", 0, 0.1394, 0.25], ["Ga", "4c", 0, 0.4261, 0.25]], "relaxed_in": "r²SCAN", "starting_structure": "a measured one from the Crystallography Open Database"}, "notes_on_the_results": {"notes": ["Formation energy by the RPA: −0.75 ± 0.04 eV per atom, from hcp Y (space group P6_3/mmc) and α-Ga (space group Cmce), whose energies were found beforehand. Solid Y and Ga are as r²SCAN+rVV10 relaxed them.", "r²SCAN itself gives a formation energy of −0.764 eV per atom.", "Cohesive energy by the RPA: 4.25 ± 0.14 eV per atom, from free atoms, without zero-point motion. For comparison, it gives 4.3 ± 0.3 for hcp Y and 2.72 for α-Ga, in eV per atom.", "r²SCAN itself gives a cohesive energy of 4.24 eV per atom. On the same structure as the RPA, exact exchange alone gives 2.2 eV per atom.", "YGa was run without spin, as is any gapless alloy with at most 0.5 μB on an atom and a net 0.15 per atom, and the error has no allowance for its moments."], "on_the_method": {"uncertainty_of_the_calculation": {"formation energy": "0.04 eV per atom", "cohesive energy": "0.14 eV per atom"}}}, "run_times": {"this_calculation": ["Choice of k-meshes: 1 s on 4 vCPUs (Intel Xeon).", "VASP, r²SCAN ground state (4 atoms, 18×18×18 k-mesh): 11 min on 16 vCPUs (AMD EPYC).", "VASP, RPA@r²SCAN total energy with its ground state (4 atoms, 3×3×3 k-mesh, 540 eV cutoff, all bands, 360 eV response cutoff): 84 min on 32 vCPUs (Intel Xeon).", "VASP, EXX@r²SCAN energy with its ground state, 2 runs (4 atoms, 3×3×3 k-mesh): 44 s to 3.0 min each on 16 vCPUs.", "VASP, RPA@r²SCAN total energy at reduced cutoffs with its ground state, 2 runs (4 atoms, 400 eV cutoff, bands to 168 eV, 115 eV response cutoff): 3.0 min (3×3×3 k-mesh) and 7.3 min (45 k-points) on 16 vCPUs (AMD EPYC).", "VASP, RPA@r²SCAN total energy at reduced cutoffs with its ground state (4 atoms, 96 k-points, 400 eV cutoff, bands to 168 eV, 115 eV response cutoff): 20 min on 32 vCPUs (Intel Xeon).", "Together these used 62 vCPU-hours."]}}